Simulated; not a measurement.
{"formula": "C19H16BrOP", "space_group": "P2_1", "property": "effective masses", "method": {"name": "r²SCAN+rVV10 without spin–orbit coupling or phonons, as the bare bands' conductivity masses, averaged over each edge's carriers at 300 K", "program": "The DFT code and BoltzTraP2 26.3.1"}, "notes": ["A carrier's mass is the harmonic mean over directions.", "The distance to the next band is the least at one k-point, among the states within 0.1 eV of the edge.", "A density-of-states mass gives the effective density of states at 300 K, and can lie under the conductivity mass where a band isn't parabolic.", "Values are capped at 50 mₑ. A heavier mass is only rough, and the interpolation's noise can make it far too light.", "Coordinates of k are in the reciprocal axes of the conventional cell.", "The remaining notes are on the crystal's structure and ground state.", "In a crystal of molecules, the gap in r²SCAN+rVV10 was typically 35 to 45% narrower than by G₀W₀ in our tests."], "structure": {"cell": {"a": 7.602, "b": 7.854, "c": 13.688, "beta": 93.72}, "sites": [["C", "2a", 0.0078, 0, 0.3331], ["C", "2a", 0.033, 0.7601, 0.5799], ["C", "2a", 0.0829, 0.5927, 0.5999], ["C", "2a", 0.1043, 0.3328, 0.3723], ["C", "2a", 0.1195, 0.3106, 0.9816], ["C", "2a", 0.1484, 0.0679, 0.2849], ["C", "2a", 0.1931, 0.2375, 0.3056], ["C", "2a", 0.2787, 0.6908, 0.8615], ["C", "2a", 0.342, 0.8099, 0.9302], ["C", "2a", 0.3622, 0.2081, 0.0837], ["C", "2a", 0.3916, 0.7955, 0.2761], ["C", "2a", 0.3968, 0.5817, 0.819], ["C", "2a", 0.4255, 0.0521, 0.6085], ["C", "2a", 0.4231, 0.0882, 0.1546], ["C", "2a", 0.4234, 0.8208, 0.3768], ["C", "2a", 0.4523, 0.0273, 0.7089], ["C", "2a", 0.4549, 0.6476, 0.2338], ["C", "2a", 0.487, 0.1991, 0.5655], ["C", "2a", 0.4787, 0.3195, 0.0421], ["H", "2a", 0.018, 0.7756, 0.0326], ["H", "2a", 0.1004, 0.8324, 0.5263], ["H", "2a", 0.1438, 0.4635, 0.3868], ["H", "2a", 0.1291, 0.4457, 0.0007], ["H", "2a", 0.139, 0.6838, 0.8401], ["H", "2a", 0.1907, 0.5342, 0.5642], ["H", "2a", 0.1904, 0.2871, 0.9159], ["H", "2a", 0.2528, 0.8977, 0.9629], ["H", "2a", 0.3008, 0.2951, 0.2695], ["H", "2a", 0.354, 0.9573, 0.5644], ["H", "2a", 0.3481, 0.4888, 0.7653], ["H", "2a", 0.3765, 0.9364, 0.4097], ["H", "2a", 0.4018, 0.914, 0.7426], ["H", "2a", 0.4305, 0.626, 0.1557], ["H", "2a", 0.4314, 0.4132, 0.9887], ["H", "2a", 0.4626, 0.2204, 0.4874], ["P", "2a", 0.2595, 0.939, 0.1959], ["O", "2a", 0.1862, 0.2063, 0.0609], ["Br", "2a", 0.0647, 0.2709, 0.6913]], "relaxed_in": "r²SCAN+rVV10", "starting_structure": "a measured one from the Crystallography Open Database"}, "values": {"electron_mass_mₑ": 8.6, "electron_masses_by_direction_mₑ": {"along [10−1]": 4.4, "along b": 9.7, "at 29° from the normal to the bc plane": 48}, "electron_density_of_states_mass_mₑ": 9.8, "effective_density_of_conduction_states_at_300_K_per_cm3": 7.7e+20, "conduction_bottom_at": "zone-boundary point k = (0.5, 0, 0)", "distance_to_the_next_conduction_band_eV": 0.0, "hole_mass_mₑ": 15, "hole_masses_by_direction_mₑ": {"along b": 7.0, "at 5° from [10−1]": 22, "at 23° from the normal to the bc plane": "over 50"}, "hole_density_of_states_mass_mₑ": 7.7, "effective_density_of_valence_states_at_300_K_per_cm3": 5.3e+20, "valence_top_at": "zone-boundary point k = (0.5, 0, 0)", "distance_to_the_next_valence_band_eV": 0.0}, "ground_state": {"method": "r²SCAN+rVV10", "program": "dft", "energy_above_hull_meV_per_atom": 224, "magnetic_order": "none"}, "notes_on_the_results": {"notes": ["Holes, whose edge lies at the zone-boundary point k = (0.5, 0, 0): 7.02 mₑ along b, 22.4 at 5° from [10−1] and 110 at 23° from the normal to the bc plane, with a harmonic mean of 15.3. Their density-of-states mass, with all bands and valleys, is 7.68 mₑ. At the edge's own wavevector, the next band lies 0.15 eV lower. Among the states within 0.1 eV of the edge, that vertical distance falls to zero."], "on_the_method": {"known_error": "We have no test on crystals of molecules or on bands as narrow as its electrons' and holes', whose masses depend strongly on the functional, and whose real carriers often hop as small polarons."}}, "run_times": {"this_property": ["r²SCAN+rVV10 single point with band energies, 5 runs (76 atoms, 12 k-points): from 39 s (bands at 28 k-points) to 7.0 min (bands at 320 k-points) on 16 vCPUs (Intel Xeon), summing to 17 min.", "BoltzTraP2, band interpolation and Boltzmann transport (76 atoms, 9 bands, 347 irreducible k-points): 3 s on 4 vCPUs (Intel Xeon).", "Together these used 4.6 vCPU-hours."]}}